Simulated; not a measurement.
{"material": "amorphous SiO₂/largely crystalline HfO₂ with an oxide layer of 50% Pr and 50% W", "family": "dipole layers between amorphous silica and largely crystalline hafnia", "design": {"dopant": "Pr", "codopant": "W", "share": 50}, "added_cations_1e14_per_cm2": {"Pr": 3.63, "W": 3.63}, "method": "Learned potentials made this structure. NEP89 quenched the two films, and PET-MAD relaxed them, and then, with every mass set to 25 u, melted the middle of the stack at 5000 K, held it at 3200 K for 4.5 ps, cooled it to 1400 K in 9 ps and then to 100 K, and relaxed it. r²SCAN in our DFT code at 500 eV (PAW, Γ point, dipole correction) then relaxed it for up to 12 steps, towards 0.12 eV/Å. Atoms tagged 0 stayed where the potentials put them, and those tagged 2 moved as one body. The undoped stacks' and crystalline oxides' values were calculated beforehand in our DFT code, with the same PAW files. A threshold shift is the vacuum step of a blank, which is the same stack with a layer of HfO₂, less this stack's. The learned potential is poor for open 4f shells, so it melted La in place of Pr, and only the DFT relaxation tells the two apart. There Pr is trivalent, with its 4f electrons held in the core, so their levels are left out of the gap.", "check_against_measurements": "This method missed its check: for six elements, differences between mean shifts were 0.32 V off, where 0.25 was allowed and predicting no change gives 0.44. That supports a large change's direction, and not its size. The other quantities are unchecked. No measured shift was compared for Pr. No measured shift was compared for W.", "limits": "There is no silicon channel, gate metal or fixed charge, and the layer was put at the interface by hand. The potentials have no explicit long-range electrostatics. PET-MAD's energies favour large dipoles more than r²SCAN's do, so it probably exaggerates differences between layers. The slab's free faces can set its gap. The melt's height is fixed by an assumed volume for each oxide, which the added thickness mostly repeats.", "note": "This is one small glass. Its step scatters from glass to glass by 0.6 to 1.2 V, depending on the layer, so only the mean of many is a prediction. A state's shares are as our DFT code divides it among the atoms, and another division would give other shares.", "caution": "Some of these results are doubtful; see the notes after them.", "zero_of_the_shifts": "The blank only adds HfO₂ to HfO₂, which should shift nothing, yet its vacuum step lies 0.26 ± 0.05 V from that of the stack with no layer, for an unknown cause. So the zero of these shifts is unsure by about that much, and those from the blank were mostly more negative than the measured ones.", "threshold_shift_of_all_cells_V": {"mean": -0.408, "standard_error": 0.081, "cells": 127, "mean_from_the_stack_with_no_layer": -0.145}, "r2SCAN": {"vacuum_step_hafnia_less_silica_eV": -0.919, "slab_gap_eV": 3.158, "highest_filled_state_shares": {"O": 0.95, "Si": 0.04, "Hf": 0.0, "Pr": 0.01, "W": 0.0}, "lowest_empty_state_shares": {"O": 0.4, "Si": 0.0, "Hf": 0.04, "Pr": 0.01, "W": 0.55}, "threshold_shift_V": 0.185, "largest_force_left_eV_per_angstrom": 0.098, "dopants": {"Pr": {"effective_coordination_number": 5.95, "oxygen_bond_angstrom": 2.423, "share_of_its_oxygens_on_Si": 0.3, "share_of_its_oxygens_on_Hf": 0.35}, "W": {"effective_coordination_number": 4.76, "oxygen_bond_angstrom": 1.852, "share_of_its_oxygens_on_Si": 0.15, "share_of_its_oxygens_on_Hf": 0.35}}, "Si_O_Si_bridges": 43, "oxygens_on_one_Si": 9, "O_O_bonds": 0}, "structure_from_the_learned_potentials": {"cell_angstrom": [10.5, 10.5, 30.0], "elements": "O O Si O O O O O O O Si O O O Si Si O O Si Si O O Si Si O O Si O Si Si O Si Si Si Si Si O Si Si O Si O Si O O O O O Si O O O O O O Si O O O O O O O Si O O Si O O O O O O Hf Hf Hf O O O Hf O O O O O Hf O O O Hf Hf Hf O O O Hf O O O O O Hf O O O O O O O Hf O O O O Hf O Hf O O Hf Hf O O O Hf O O O O O Hf O Hf Hf Hf Hf O Hf O O O Hf O Hf O Pr O O O Pr O O Pr W O O O W O O O O O O W O Pr O O W", "tags": "10100010110100101111011010000011100011111111101011110000100000100001011122112221211122111112122221211212212122121111121221112222222111121112222111111111111111111111111111", "positions_angstrom": [[8.427, 8.862, 9.947], [10.096, 2.97, 6.046], [1.028, 9.764, 11.274], [10.276, 7.886, 8.169], [8.275, 9.634, 7.526], [0.673, 5.413, 7.288], [6.723, 4.08, 10.936], [6.567, 9.819, 5.381], [3.134, 6.632, 10.579], [0.795, 0.581, 12.121], [7.968, 6.648, 6.395], [5.992, 5.84, 12.789], [10.433, 0.871, 7.591], [6.603, 4.826, 8.387], [6.251, 7.124, 11.836], [10.237, 1.318, 6.036], [5.184, 3.316, 12.89], [10.464, 4.362, 13.908], [7.267, 0.306, 13.308], [2.196, 5.356, 10.736], [8.426, 7.992, 5.539], [3.873, 1.816, 11.097], [6.47, 4.274, 12.564], [3.906, 7.888, 7.945], [1.802, 5.214, 12.254], [9.047, 0.356, 5.412], [1.273, 0.52, 8.422], [5.052, 3.951, 6.565], [8.095, 9.594, 5.913], [8.754, 8.41, 8.478], [6.33, 6.596, 10.3], [3.66, 8.144, 10.884], [3.24, 2.51, 9.783], [2.573, 0.771, 5.882], [4.541, 2.48, 7.016], [5.128, 10.182, 6.046], [2.482, 9.032, 11.523], [1.55, 4.468, 13.676], [8.74, 8.845, 11.529], [8.355, 10.267, 12.186], [7.081, 5.239, 9.861], [4.967, 8.13, 11.855], [4.748, 1.813, 12.465], [2.87, 4.064, 10.084], [0.841, 5.76, 9.698], [2.347, 10.496, 7.317], [7.228, 2.219, 19.418], [4.578, 6.407, 7.796], [9.927, 4.472, 9.849], [10.345, 3.548, 11.018], [8.699, 5.503, 9.996], [6.656, 9.556, 14.194], [7.896, 7.128, 7.964], [5.435, 1.147, 6.728], [3.135, 2.264, 6.22], [9.962, 4.317, 7.008], [10.348, 8.634, 11.64], [4.354, 2.448, 8.623], [2.32, 7.533, 7.706], [6.473, 6.124, 6.038], [8.878, 5.3, 6.285], [1.109, 0.936, 5.201], [4.065, 8.62, 9.382], [0.96, 6.769, 8.182], [9.624, 3.639, 8.455], [4.681, 8.892, 6.931], [5.628, 5.337, 7.189], [1.907, 1.815, 9.184], [3.78, 10.468, 5.122], [7.71, 7.769, 12.172], [2.06, 2.908, 13.555], [0.951, 9.976, 9.621], [5.652, 5.691, 22.867], [6.907, 2.189, 24.449], [8.438, 3.978, 19.628], [5.718, 2.441, 20.72], [8.375, 5.693, 23.054], [5.653, 2.189, 22.867], [5.615, 0.44, 24.823], [3.128, 7.679, 19.249], [5.613, 7.446, 24.823], [1.723, 3.83, 20.756], [1.784, 1.909, 18.97], [6.835, 4.741, 16.579], [0.36, 3.941, 24.815], [9.491, 7.441, 23.342], [1.783, 10.316, 15.11], [9.731, 7.496, 21.255], [7.32, 5.731, 19.005], [3.202, 0.432, 19.683], [1.958, 5.768, 16.705], [6.909, 9.188, 24.449], [9.819, 8.805, 19.025], [3.127, 2.192, 23.063], [5.656, 9.186, 22.865], [9.49, 3.941, 23.341], [0.361, 0.44, 24.816], [6.084, 0.911, 12.364], [8.377, 9.19, 23.055], [4.374, 3.994, 21.182], [1.721, 3.86, 17.535], [4.239, 7.444, 23.353], [10.426, 0.694, 17.418], [8.057, 7.439, 24.872], [2.802, 3.941, 24.875], [6.975, 7.26, 21.107], [5.614, 3.943, 24.824], [9.448, 3.468, 16.991], [8.054, 3.941, 24.867], [1.652, 9.19, 24.448], [9.707, 3.866, 21.238], [0.36, 7.441, 24.816], [4.305, 2.078, 19.289], [9.852, 2.497, 19.144], [5.705, 5.699, 20.645], [6.448, 10.035, 16.869], [0.517, 2.08, 20.769], [0.403, 5.685, 22.859], [7.293, 9.182, 19.569], [1.653, 5.689, 24.447], [6.909, 5.691, 24.448], [1.695, 7.522, 20.751], [4.841, 0.454, 21.179], [6.988, 4.111, 21.041], [9.49, 0.442, 23.343], [3.125, 9.194, 23.063], [2.801, 0.442, 24.878], [3.126, 5.693, 23.061], [0.4, 2.189, 22.861], [8.056, 0.44, 24.87], [4.241, 0.442, 23.354], [9.775, 0.424, 21.124], [8.455, 7.401, 19.709], [0.496, 9.247, 20.677], [5.721, 8.943, 20.766], [4.242, 3.944, 23.352], [0.188, 6.55, 16.414], [3.057, 3.721, 19.232], [0.765, 2.216, 15.563], [0.402, 9.186, 22.861], [8.373, 2.19, 23.054], [1.654, 2.191, 24.447], [2.799, 7.441, 24.876], [0.765, 5.686, 20.733], [5.085, 4.453, 18.877], [9.831, 2.247, 12.923], [2.262, 5.308, 14.825], [3.871, 1.077, 13.627], [2.583, 7.59, 17.296], [8.789, 5.24, 15.227], [9.802, 5.681, 19.385], [7.938, 7.302, 14.889], [0.648, 8.914, 16.865], [2.479, 1.424, 14.815], [3.322, 1.824, 16.248], [6.116, 7.386, 16.687], [2.392, 5.699, 19.151], [0.374, 2.468, 17.354], [7.804, 3.999, 13.382], [5.062, 6.891, 18.979], [1.861, 9.454, 19.036], [8.119, 1.298, 14.194], [1.866, 0.449, 21.142], [4.119, 5.392, 16.672], [7.138, 8.707, 15.789], [4.375, 9.342, 19.293], [8.137, 0.346, 18.238], [4.372, 7.403, 21.228], [8.757, 9.138, 16.482], [5.646, 5.699, 17.475]]}, "structure_after_r2SCAN": {"cell_angstrom": [10.5, 10.5, 30.0], "elements": "O O Si O O O O O O O Si O O O Si Si O O Si Si O O Si Si O O Si O Si Si O Si Si Si Si Si O Si Si O Si O Si O O O O O Si O O O O O O Si O O O O O O O Si O O Si O O O O O O Hf Hf Hf O O O Hf O O O O O Hf O O O Hf Hf Hf O O O Hf O O O O O Hf O O O O O O O Hf O O O O Hf O Hf O O Hf Hf O O O Hf O O O O O Hf O Hf Hf Hf Hf O Hf O O O Hf O Hf O Pr O O O Pr O O Pr W O O O W O O O O O O W O Pr O O W", "tags": "10100010110100101111011010000011100011111111101011110000100000100001011122112221211122111112122221211212212122121111121221112222222111121112222111111111111111111111111111", "positions_angstrom": [[8.421, 8.866, 9.942], [10.096, 2.97, 6.046], [0.994, 9.815, 11.298], [10.276, 7.886, 8.169], [8.275, 9.634, 7.526], [0.673, 5.413, 7.288], [6.649, 4.119, 10.932], [6.567, 9.819, 5.381], [3.114, 6.661, 10.568], [0.773, 0.629, 12.153], [7.968, 6.648, 6.395], [5.931, 5.892, 12.767], [10.433, 0.871, 7.591], [6.603, 4.826, 8.387], [6.221, 7.169, 11.821], [10.237, 1.318, 6.036], [5.094, 3.389, 12.891], [10.367, 4.46, 13.888], [7.194, 0.399, 13.248], [2.175, 5.385, 10.718], [8.426, 7.992, 5.539], [3.798, 1.868, 11.098], [6.391, 4.322, 12.554], [3.906, 7.888, 7.945], [1.743, 5.264, 12.223], [9.047, 0.356, 5.412], [1.273, 0.52, 8.422], [5.052, 3.951, 6.565], [8.095, 9.594, 5.913], [8.754, 8.41, 8.478], [6.323, 6.641, 10.283], [3.623, 8.18, 10.876], [3.213, 2.543, 9.76], [2.573, 0.771, 5.882], [4.541, 2.48, 7.016], [5.128, 10.182, 6.046], [2.444, 9.061, 11.521], [1.452, 4.568, 13.663], [8.699, 8.894, 11.529], [8.262, 10.322, 12.128], [7.052, 5.266, 9.863], [4.938, 8.173, 11.834], [4.663, 1.883, 12.47], [2.848, 4.103, 10.045], [0.819, 5.78, 9.691], [2.347, 10.496, 7.317], [6.942, 2.377, 19.423], [4.578, 6.407, 7.796], [9.9, 4.477, 9.847], [10.316, 3.564, 11.02], [8.672, 5.501, 9.993], [6.522, 9.695, 14.142], [7.896, 7.128, 7.964], [5.435, 1.147, 6.728], [3.135, 2.264, 6.22], [9.962, 4.317, 7.008], [10.304, 8.701, 11.679], [4.354, 2.448, 8.623], [2.32, 7.533, 7.706], [6.473, 6.124, 6.038], [8.878, 5.3, 6.285], [1.109, 0.936, 5.201], [4.041, 8.643, 9.372], [0.96, 6.769, 8.182], [9.624, 3.639, 8.455], [4.681, 8.892, 6.931], [5.628, 5.337, 7.189], [1.89, 1.843, 9.151], [3.78, 10.468, 5.122], [7.682, 7.802, 12.174], [1.971, 3.005, 13.568], [0.93, 10.007, 9.639], [5.309, 5.89, 22.832], [6.564, 2.388, 24.414], [8.108, 4.169, 19.621], [5.405, 2.636, 20.681], [8.032, 5.892, 23.019], [5.31, 2.389, 22.832], [5.272, 0.639, 24.788], [2.829, 7.872, 19.214], [5.27, 7.645, 24.788], [1.397, 4.028, 20.716], [1.475, 2.114, 18.924], [6.639, 4.947, 16.558], [0.017, 4.141, 24.78], [9.148, 7.64, 23.307], [1.708, 10.445, 15.207], [9.401, 7.716, 21.22], [7.019, 5.924, 18.997], [2.886, 0.631, 19.662], [1.747, 5.961, 16.64], [6.566, 9.387, 24.414], [9.499, 9.012, 18.977], [2.784, 2.391, 23.028], [5.312, 9.386, 22.83], [9.146, 4.14, 23.306], [0.018, 0.64, 24.781], [6.011, 1.012, 12.314], [8.034, 9.39, 23.02], [4.043, 4.196, 21.147], [1.503, 4.054, 17.47], [3.896, 7.643, 23.318], [10.171, 0.879, 17.376], [7.713, 7.639, 24.837], [2.458, 4.141, 24.84], [6.651, 7.455, 21.081], [5.27, 4.143, 24.789], [9.28, 3.643, 16.826], [7.711, 4.14, 24.832], [1.309, 9.389, 24.414], [9.373, 4.037, 21.206], [0.016, 7.64, 24.781], [3.988, 2.277, 19.269], [9.547, 2.722, 19.062], [5.368, 5.898, 20.623], [6.254, 10.23, 16.841], [0.182, 2.29, 20.725], [0.06, 5.884, 22.824], [6.998, 9.412, 19.601], [1.31, 5.888, 24.412], [6.565, 5.89, 24.413], [1.37, 7.723, 20.71], [4.49, 0.652, 21.156], [6.659, 4.3, 21.016], [9.147, 0.641, 23.308], [2.782, 9.393, 23.028], [2.457, 0.641, 24.843], [2.782, 5.892, 23.026], [0.056, 2.388, 22.826], [7.713, 0.639, 24.835], [3.898, 0.641, 23.319], [9.437, 0.631, 21.058], [8.123, 7.614, 19.691], [0.174, 9.446, 20.634], [5.398, 9.137, 20.732], [3.898, 4.143, 23.317], [-0.015, 6.716, 16.286], [2.771, 3.94, 19.218], [0.69, 2.334, 15.556], [0.059, 9.386, 22.826], [8.03, 2.39, 23.02], [1.311, 2.39, 24.412], [2.456, 7.641, 24.841], [0.456, 5.889, 20.697], [4.808, 4.649, 18.857], [9.822, 2.331, 12.957], [2.145, 5.446, 14.791], [3.787, 1.158, 13.637], [2.319, 7.783, 17.263], [8.62, 5.362, 15.168], [9.49, 5.875, 19.372], [7.677, 7.42, 14.947], [0.416, 9.107, 16.838], [2.406, 1.542, 14.841], [3.279, 2.007, 16.233], [5.977, 7.605, 16.804], [2.081, 5.898, 19.115], [0.162, 2.64, 17.303], [7.73, 4.061, 13.364], [4.756, 7.09, 18.981], [1.548, 9.647, 19.001], [8.065, 1.377, 14.127], [1.529, 0.656, 21.104], [3.932, 5.66, 16.632], [6.961, 8.9, 15.774], [4.06, 9.546, 19.268], [7.933, 0.523, 18.254], [4.039, 7.603, 21.204], [8.58, 9.362, 16.4], [5.453, 5.91, 17.46]]}, "notes_on_the_results": {"known_limit": "Where our DFT code holds a lanthanide's 4f shell in the core, it uses pslibrary's PAW files with an added f projector. That projector was set by agreement with VASP, so a repeat in VASP isn't wholly independent. "}, "run_times": ["melt and quench of 2 cells with the learned potential PET-MAD, 64 runs (170 atoms): 2,576 to 5,684 s each on 4 vCPUs (AMD EPYC, Intel Xeon).", "r²SCAN relaxation in our DFT code, 128 runs (170 atoms): 158 to 1,750 s each on 16 vCPUs (AMD EPYC, Intel Xeon).", "HSE06 single point in our DFT code, 4 runs (170 atoms): 580 to 999 s each on 16 vCPUs (AMD EPYC, Intel Xeon)."]}